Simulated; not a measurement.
{"formula": "BaSr2GaO4F", "space_group": "I4/mcm", "property": "point defect", "of": {"defect": "V on Ga's site"}, "method": {"name": "r²SCAN supercell at one k-point, searched from several starting structures in PBEsol, corrected for its size, and set against HSE06's band edges", "program": "VASP 6.6.1, with our DFT code for the band edges and the permittivity, and pydefect 0.10.1 for the correction", "known_error": "Twenty-nine levels of Ti to Cu, nearly all in tetrahedral semiconductors, were 0.2 eV from measured ones on average, but both in gaps of over 3.5 eV were 0.8 too high; formation energies were 0.5 eV off for Schottky and Frenkel pairs, nearly all in halides, and a like calculation of neutral oxygen vacancies was 0.8 eV off."}, "notes": ["Charges from +2 to −4 were calculated, in a supercell of 72 atoms whose images lie 9.8 Å apart. There, at one mean-value k-point, away from Γ, VASP relaxed 37 defect structures with PBEsol, and then, with r²SCAN, the best at each charge that the defect held. A relaxation stops, often at its first step in the second functional, once it is predicted to gain under 4 meV more in the first or 8 meV in the second, and that gain is counted. One that runs out of steps may have up to 50 meV left. The size correction (after Kumagai and Oba) uses a static permittivity of 13.5 to 14.7 by axis.", "The remaining notes are on the crystal's structure and ground state.", "The gap in r²SCAN is typically 20 to 30% too narrow, by our tests."], "caution": "Some of these results are doubtful; see the notes after them.", "values": {"host_band_gap_eV": 5.73, "stable_charges": [2, 1, 0, -1], "further_charges_may_be_stable": true, "transition_levels": [{"charges": "+2/+1", "above_valence_band_eV": 2.76, "below_conduction_band_eV": 2.97}, {"charges": "+1/0", "above_valence_band_eV": 3.75, "below_conduction_band_eV": 1.98}, {"charges": "0/-1", "above_valence_band_eV": 5.03, "below_conduction_band_eV": 0.7}], "formation_energy_with_fermi_level_at_valence_band_top_eV": {"+2": -5.85, "+1": -3.09, "0": 0.67, "-1": 5.7, "-2": 11.77, "-3": 18.01}, "formation_energy_with_fermi_level_in_mid_gap_eV": -0.22, "growth_for_these_energies": {"favours_the_defect": "most", "chemical_potentials_from_elements_at_0_K_eV": {"V": -1.44, "Ga": -0.17}, "in_equilibrium_with": ["solid BaGa₄ from the Materials Project", "solid SrF₂ from the Materials Project", "solid SrO from the Materials Project", "solid Ba₃V₂O₈ from the Materials Project", "solid Sr₅V₃O₁₂F from the Materials Project"]}, "unpaired_electrons": {"+2": 0, "+1": 1, "0": 2, "-1": 3}, "capture_of_a_carrier": {"charge_before": 2, "captures": "electron", "zero_phonon_line_eV": 2.97, "relaxation_energy_eV": 1.18, "mean_phonon_energy_meV": 84, "huang_rhys_factor": 14.1, "classical_barrier_to_nonradiative_capture_eV": 0.67, "emission_peak_if_radiative_eV": 1.79, "emission_width_at_300_K_eV": 0.77}}, "structure": {"cell": {"a": 6.904, "c": 11.427}, "sites": [["Ba", "4a", 0, 0, 0.25], ["Sr", "8h", 0.1676, 0.6676, 0], ["Ga", "4b", 0, 0.5, 0.25], ["O", "16l", 0.1432, 0.6432, 0.3577], ["F", "4c", 0, 0, 0]], "relaxed_in": "r²SCAN", "starting_structure": "a calculated one from the Materials Cloud three-dimensional crystals database, as copied in the data set Massive Atomic Diversity"}, "ground_state": {"method": "r²SCAN", "program": "our DFT code", "energy_above_hull_meV_per_atom": 0, "magnetic_order": "none"}, "notes_on_the_results": {"notes": ["Aligned by the mean electrostatic potential, HSE06's valence-band top lies 0.79 eV below r²SCAN's, and its conduction-band bottom 0.20 eV above r²SCAN's, whose gap is 4.75 eV with the supercell's settings. Unless it is said below, a deep level stays put while those edges move, so its depth changes by that edge's shift.", "At a charge of +2, it has 4 O at 1.73 Å, where Ga had 4 O at 1.86 Å. At a charge of +1, with one unpaired electron and 97% of the atoms' spin on one V, it has 4 O at 1.81 Å, where Ga had 4 O at 1.86 Å. At a charge of 0, with two unpaired electrons and 95% of the atoms' spin on one V, it has 4 O at 1.87 to 1.92 Å, where Ga had 4 O at 1.86 Å. At a charge of −1, with three unpaired electrons and 92% of the atoms' spin on one V, it has 4 O at 1.96 Å, where Ga had 4 O at 1.86 Å.", "At a charge of +2 the defect can capture an electron from the conduction-band bottom, which frees 2.97 eV. The atoms then move, by 1.9 amu^½ Å in mass-weighted distance, and give 1.18 eV to phonons, so the emission peaks at 1.79 eV. Of that relaxation, 0.45 eV is the correction for the cell's size, mostly for the ions' polarisation beyond it. The motion and its forces are only those within the cell. By the forces that set off that motion, the phonons' mean energy is 84 meV, and so the Huang–Rhys factor is 14. That makes the band 0.74 eV wide at half its height in the cold, and 0.77 eV at 300 K. The two states' parabolas cross 0.67 eV up, which is the classical barrier to capture without light. Any error in HSE06's gap passes into these energies. Stiff modes rule the phonons' mean energy, so the Huang–Rhys factor is a lower bound. This isn't the light of a transition within V's own d or f shells, which wasn't calculated. The electron is taken from its band's edge, though by this method it first traps itself in this crystal, by perhaps 0.29 eV, which would lower the zero-phonon line by as much. In our tests in GaN, this method's emission peaks were 0.15 to 0.9 eV too low.", "Where V has a partly filled d or f shell, its levels are less sure, since r²SCAN misplaces such a shell. At a charge of −3 a state with three unpaired electrons lay lowest in PBEsol, but had some of its charge in a band. So the one that was kept, with one unpaired electron, may be an excited state, and that charge more stable than it seems.", "With the Fermi level at the valence-band top, the formation energy is 25.03 eV at a charge of −4. By these runs that charge is never stable, and in a larger cell the defect may not keep it.", "F₂ and O₂ are taken as no richer than at 1000 K and 1 bar, and all else is at 0 K. With the Fermi level less than 3.09 eV above the valence-band top, or less than 0.03 eV below the conduction-band bottom, its energy is below zero, so it would form until it had pushed the Fermi level back.", "Only the nearest neighbours are listed, so longer bonds may be left out. HSE06 often makes so wide a gap too narrow, by a few tenths of an eV or, in the widest, by over 2 eV, so levels may lie further from one edge or both than is given, and one just inside the true gap may be missed. The edges' error also passes into the formation energies of charged states, and of those with a shallow or localised carrier."]}, "run_times": {"this_property": ["Our DFT code, r²SCAN single point (18 atoms, 32 k-points): 5 s on 4 vCPUs (Intel Xeon 6975P-C).", "Our DFT code, HSE06 single point with band energies (18 atoms, 3×3×3 k-mesh, bands at 1 k-point): 40 s on 16 vCPUs (AMD EPYC).", "Our DFT code, r²SCAN single point with band energies (18 atoms, 75 k-points, bands at 4 k-points): 12 s on 4 vCPUs (AMD EPYC).", "Our DFT code, r²SCAN DFPT Γ-point phonons, permittivity and Born charges with their ground state (18 atoms, 32 k-points, further k-points of its own for the field's response): 28 s on 16 vCPUs (AMD EPYC).", "pydefect, finite-size charge corrections, 41 runs: 2 to 3 s each on 4 vCPUs, summing to 97 s.", "Its runs, timed or not, include those on the perfect crystal, and any on an element, but not those behind its hull of competing phases."]}}